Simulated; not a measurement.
{"property": "hyperfine couplings of a paramagnetic defect, as ESR and ENDOR would see them", "host": "silicon", "formula": "Si", "defect": "Ag on a site of Si", "symbol": "Ag_Si", "charge": -1, "spin_S": "1", "method": "Every coupling is calculated by DFT, and not measured, in the plane-wave PAW program VASP 6.6.1 (a patched build), with the tensors as in Szász, Hornos, Marsman and Gali (Phys. Rev. B 88, 075202). Each is under its method's name: the screened hybrid HSE06; DD-PBE0, an unscreened hybrid with a share of 1/ε∞ = 0.089 of exact exchange (with ε∞ from HSE06 in our DFT code); the meta-GGA r²SCAN; or the GGA PBEsol. With less exact exchange a trapped carrier tends to spread further. The cell has 216 sites, on r²SCAN's lattice from our DFT code, with the Γ point alone, a cutoff of 400 eV and the PAW files Ag_sv_GW and Si_GW. The starting structure and the spin came from an earlier search over sites, shapes and spins, in r²SCAN and HSE06 in our DFT code. That state was first relaxed more tightly in HSE06 in that program. HSE06 relaxed it at that spin, aiming at forces under 0.05 eV/Å. Each method was then made self-consistent at that one structure and spin, from HSE06's orbitals. To show the one k-point's error, which is probably smaller in the hybrids, PBEsol was also run on a 2×2×2 Monkhorst–Pack mesh. The contact term includes VASP's perturbative term for the core's polarisation at Ag, which VASP finds with a GGA's potential in every method. It leaves out the frozen core's polarisation at Si. No zero-field splitting is given, since this method can't give one for spins on heavier atoms or on separate anions. The calculation is scalar-relativistic, with no spin–orbit coupling, and so has no g shift and no orbital term. It has no vibrations either. Nuclear spins, moments and abundances are from EasySpin's table, after Stone (IAEA INDC(NDS)-0658 and 0650).", "lab_check": "For transition-metal guests' own nuclei, the method missed its check against 28 measured couplings: HSE06's median error in a coupling's size was 39%, with 8 within 30%. DD-PBE0's was 39%, r²SCAN's 51% and PBEsol's 48%. Even the 16 d³ and d⁵ ions of V to Fe, which have little orbital moment, were all too small in size in HSE06, by 30 to 57%. The 5 d⁷ and d⁸ ions of Co, Ni and Cu, whose orbital term is left out, were all too large, by 15 to 216%. For nuclei other than transition-metal guests' own, the method passed its check against 73 measured couplings of 45 centres: HSE06's median error in a coupling's size was 7%, with 65 within 30%. DD-PBE0's was 7%, r²SCAN's 10% and PBEsol's 19%. HSE06's median error in 16 measured quadrupole couplings' sizes was 8%, and 58 of 71 centres had the point group of their source's model. Signs weren't checked, and many of the measured values were read from abstracts or from others' tables. Another 8 measured centres have no finished calculation.", "known_error": "In tests in HSE06 on a few centres, the largest coupling of the atom with the most spin changed by up to 7% in a cell twice as large (5 centres, in SiC, AlN, Si₃N₄ and HfO₂), by up to 3% with a higher cutoff and finer grids (9 centres), and by under 1% when relaxed further (10). In the first two of those tests, weaker couplings changed by up to 11% and 6%. All of those were at the Γ point. For five more centres in smaller cells of InGaZnO₄, In₂O₃ and ZnO, three of them at a mean-value point, the higher cutoff and finer grids changed none by over 4%. In narrower gaps the spin reaches further, and the errors are larger: for Se⁺ in Si, in PBEsol, 512 sites on a mesh changed the nearest Si's coupling by about 20%, and a weaker one by over a factor of two. Each PAW file was tested on a few small radicals or free ions, against all-electron X2C in PySCF in the same functional, with the coupling's operator by our own code. Each isotope below has VASP's error in a for the worst test with s-like spin, and for the worst with pure p or d spin, whose a comes from polarisation alone, where there was such a test. Those errors are percentages of the all-electron HSE06 value, and a positive one lies on the side away from zero. With p or d spin, much of r²SCAN's and PBEsol's difference from HSE06 in a is this error in the core's treatment, so b and the atoms' spins compare the functionals more fairly. The field gradients weren't tested in that way. Quadrupole couplings of B, Zn, Ga, Ge and In may be somewhat off. Searching 61 defects again, with three times the random moves, found a lower state at 7 of their 183 stable charges (4%).", "definitions": "Couplings are for H = S·A·I, with the state's whole spin S, and include the sign of the isotope's magnetic moment. The isotropic part a is the contact term. The axial part b is half of the dipolar principal value of largest size, so an axial tensor has a + 2b along its axis and a − b across it. At g = 2, 28.0 MHz splits a line by 1 mT. Vzz is the electric field gradient's principal value of largest size, and η is |Vxx − Vyy|/|Vzz|. In the methods other than HSE06, b and Vzz are from the principal values whose axes lie nearest to HSE06's. An atom's spin is the net spin, in electrons, of all the space that is nearer to it than to any other atom, so a vacancy's is shared among its neighbours. The parts by angular momentum are those within its PAW sphere, which misses much of a diffuse orbital and can take in some of a neighbour's. Places are in Å from the defect's middle. They and the axes are in the Cartesian frame of the primitive cell below. A small v is a vacancy.", "notes": ["Another state, with S = 0, was relaxed too, and in HSE06 lies 0.03 eV above this one, which is too close to tell which is the ground state.", "Spin lies in the d shell of Ag. Except in high-spin d⁵ and octahedral d³, the missing orbital term can change its couplings by up to a factor of three, or even their sign.", "The energy changes little in HSE06 as the spin is shared otherwise among its atoms, so a real centre may share it otherwise, or show an average."], "structure_in_HSE06": {"in_words": "One Ag lies on a 4-fold site of Si, with 4 Si at 2.40 to 2.47 Å.", "atoms_as_element_x_y_z_spin": ["Ag 0.00 0.00 0.00 0.32", "Si -1.46 -1.44 -1.25 0.12", "Si 1.48 1.45 -1.25 0.12", "Si 1.41 -1.37 1.49 0.33", "Si -1.40 1.39 1.49 0.33"]}, "spin_on_all_atoms_by_element": {"HSE06": {"Ag": 0.32, "Si": 1.68}, "DD-PBE0": {"Ag": 0.3, "Si": 1.69}, "r²SCAN": {"Ag": 0.3, "Si": 1.7}, "PBEsol": {"Ag": 0.28, "Si": 1.72}, "PBEsol on the mesh": {"Ag": 0.28, "Si": 1.72}}, "isotopes": {"¹⁰⁷Ag": {"I": "1/2", "γ/2π_MHz/T": -1.731, "natural_abundance_percent": 51.839, "tests_on_radicals": {"with pure d spin": {"all_electron_a_in_HSE06_MHz": 108, "VASP's_error_percent": {"HSE06": 2}}, "with s-like spin": {"all_electron_a_in_HSE06_MHz": -1759, "VASP's_error_percent": {"HSE06": 1, "r²SCAN": 1, "PBEsol": 0}}, "VASP's_error_in_b_in_HSE06_percent": 1}}, "²⁹Si": {"I": "1/2", "γ/2π_MHz/T": -8.465, "natural_abundance_percent": 4.6832, "tests_on_radicals": {"with s-like spin": {"all_electron_a_in_HSE06_MHz": -416, "VASP's_error_percent": {"HSE06": 1, "r²SCAN": -5, "PBEsol": 2}}, "with pure p spin": {"all_electron_a_in_HSE06_MHz": -145, "VASP's_error_percent": {"HSE06": 3, "r²SCAN": -15, "PBEsol": 8}}, "VASP's_error_in_b_in_HSE06_percent": -1}}}, "about_the_shells": "No symmetry was imposed on the runs. The approximate point group has those of the crystal's operations that keep the nearby atoms within 0.07 Å (0.2 Å in a flexible network, if its bonds match), and the main spins and their couplings within 15%, in HSE06 or on a mesh if one was run. Spins and tensors are averaged over it, since the supercell and its k-point often have less symmetry than the defect. Where they split like nuclei by more than that, the group found is too low. A shell is the nuclei of one element that lie about as far from the defect's middle and whose principal values match within about 5% of the largest, by symmetry or by chance. Its values are their mean, and its place, neighbours and axis are those of one of them. Only the defect's own atoms, those with the most spin and the most strongly coupled are given, and none that lies nearly as close to the defect's image in the next cell. The values are for one frozen structure, whose spin can be gathered on fewer atoms than ESR finds. A real centre that hops or tunnels between like distortions shows their average, and one on another of the host's sites may differ.", "shells": [{"nucleus": "¹⁰⁷Ag", "count": 1, "role": "the defect's own", "place_Å": "0.00 0.00 0.00", "from_the_nearest_atom_with_the_most_spin_Å": 2.47, "neighbours": "4 Si at 2.40 to 2.47 Å", "spin_on_each_atom": {"HSE06": 0.319, "DD-PBE0": 0.305, "r²SCAN": 0.304, "PBEsol": 0.279, "PBEsol on the mesh": 0.285}, "spin_in_its_sphere_in_HSE06": {"s": -0.003, "p": 0.053, "d": 0.07}, "isotropic_a_MHz": {"HSE06": 16.8, "DD-PBE0": 11.5, "r²SCAN": 19.3, "PBEsol": 3.48, "PBEsol on the mesh": 4.04}, "core's_part_of_a_in_HSE06_MHz": 2.18, "axial_b_MHz": {"PBEsol": 6.19, "PBEsol on the mesh": 4.1}, "principal_values_in_HSE06_MHz": [32.4, 10.0, 7.84], "axis_of_b_in_HSE06": "0.77 0.63 0.00"}, {"nucleus": "²⁹Si", "count": 2, "role": "the one with the most spin in HSE06", "place_Å": "-1.40 1.39 1.49", "neighbours": "3 Si at 2.33 to 2.34 Å and 1 Ag at 2.47 Å", "spin_on_each_atom": {"HSE06": 0.328, "DD-PBE0": 0.298, "r²SCAN": 0.311, "PBEsol": 0.258, "PBEsol on the mesh": 0.227}, "spin_in_its_sphere_in_HSE06": {"s": 0.022, "p": 0.122, "d": 0.002}, "isotropic_a_MHz": {"HSE06": -92.2, "DD-PBE0": -79.2, "r²SCAN": -90.8, "PBEsol": -69.5, "PBEsol on the mesh": -59.4}, "axial_b_MHz": {"HSE06": -19.5, "DD-PBE0": -17.6, "r²SCAN": -18.4, "PBEsol": -14.9, "PBEsol on the mesh": -12.8}, "principal_values_in_HSE06_MHz": [-131, -73.0, -72.3], "axis_of_b_in_HSE06": "-0.57 0.59 0.57"}, {"nucleus": "²⁹Si", "count": 2, "caution": "Some of these results are doubtful; see the notes after them.", "place_Å": "1.48 1.45 -1.25", "from_the_nearest_atom_with_the_most_spin_Å": 3.93, "neighbours": "3 Si at 2.30 to 2.35 Å and 1 Ag at 2.42 Å", "spin_on_each_atom": {"HSE06": 0.116, "DD-PBE0": 0.113, "r²SCAN": 0.113, "PBEsol": 0.106, "PBEsol on the mesh": 0.137}, "spin_in_its_sphere_in_HSE06": {"s": 0.005, "p": 0.039, "d": 0.004}, "isotropic_a_MHz": {"HSE06": -21.5, "DD-PBE0": -17.8, "r²SCAN": -20.7, "PBEsol": -15.3, "PBEsol on the mesh": -25.7}, "axial_b_MHz": {"HSE06": -6.28, "DD-PBE0": -5.92, "r²SCAN": -6.04, "PBEsol": -5.3, "PBEsol on the mesh": -7.27}, "principal_values_in_HSE06_MHz": [-34.0, -15.5, -15.0], "axis_of_b_in_HSE06": "-0.50 -0.55 0.67", "notes_on_the_results": {"caution": ["Between the one k-point and the mesh, PBEsol differs by over a third in this shell's largest hyperfine coupling, so every method is rough there."]}}, {"nucleus": "²⁹Si", "count": 4, "place_Å": "-4.08 4.09 1.45", "from_the_nearest_atom_with_the_most_spin_Å": 3.81, "neighbours": "4 Si at 2.36 Å", "spin_on_each_atom": {"HSE06": 0.033, "DD-PBE0": 0.033, "r²SCAN": 0.034, "PBEsol": 0.033, "PBEsol on the mesh": 0.03}, "spin_in_its_sphere_in_HSE06": {"s": 0.003, "p": 0.013, "d": 0.001}, "isotropic_a_MHz": {"HSE06": -12.6, "DD-PBE0": -12.1, "r²SCAN": -14.4, "PBEsol": -12.4, "PBEsol on the mesh": -12.2}, "axial_b_MHz": {"HSE06": -2.15, "DD-PBE0": -2.13, "r²SCAN": -2.18, "PBEsol": -2.03, "PBEsol on the mesh": -1.78}, "principal_values_in_HSE06_MHz": [-16.9, -10.6, -10.3], "axis_of_b_in_HSE06": "-0.59 0.60 0.55"}, {"nucleus": "²⁹Si", "count": 2, "place_Å": "-4.08 1.36 4.18", "from_the_nearest_atom_with_the_most_spin_Å": 3.8, "neighbours": "4 Si at 2.35 to 2.36 Å", "spin_on_each_atom": {"HSE06": 0.028, "DD-PBE0": 0.028, "r²SCAN": 0.029, "PBEsol": 0.027, "PBEsol on the mesh": 0.024}, "spin_in_its_sphere_in_HSE06": {"s": 0.003, "p": 0.011, "d": 0.001}, "isotropic_a_MHz": {"HSE06": -10.7, "DD-PBE0": -10.1, "r²SCAN": -12.1, "PBEsol": -9.86, "PBEsol on the mesh": -8.69}, "axial_b_MHz": {"HSE06": -1.88, "DD-PBE0": -1.85, "r²SCAN": -1.91, "PBEsol": -1.73, "PBEsol on the mesh": -1.49}, "principal_values_in_HSE06_MHz": [-14.4, -8.93, -8.67], "axis_of_b_in_HSE06": "-0.58 0.56 0.59"}, {"nucleus": "²⁹Si", "count": 2, "place_Å": "0.05 2.72 -2.61", "from_the_nearest_atom_with_the_most_spin_Å": 4.55, "neighbours": "4 Si at 2.35 to 2.37 Å", "spin_on_each_atom": {"HSE06": 0.034, "DD-PBE0": 0.035, "r²SCAN": 0.034, "PBEsol": 0.036, "PBEsol on the mesh": 0.036}, "spin_in_its_sphere_in_HSE06": {"s": 0.002, "p": 0.01, "d": 0.002}, "isotropic_a_MHz": {"HSE06": -8.94, "DD-PBE0": -8.35, "r²SCAN": -9.93, "PBEsol": -7.51, "PBEsol on the mesh": -9.6}, "axial_b_MHz": {"HSE06": -1.82, "DD-PBE0": -1.85, "r²SCAN": -1.82, "PBEsol": -1.79, "PBEsol on the mesh": -1.58}, "principal_values_in_HSE06_MHz": [-12.6, -7.34, -6.89], "axis_of_b_in_HSE06": "0.57 -0.57 0.59"}, {"nucleus": "²⁹Si", "count": 2, "place_Å": "-1.35 -4.08 -4.00", "from_the_nearest_atom_with_the_most_spin_Å": 6.71, "neighbours": "4 Si at 2.35 to 2.36 Å", "spin_on_each_atom": {"HSE06": 0.022, "DD-PBE0": 0.022, "r²SCAN": 0.023, "PBEsol": 0.023, "PBEsol on the mesh": 0.027}, "spin_in_its_sphere_in_HSE06": {"s": 0.002, "p": 0.008, "d": 0.001}, "isotropic_a_MHz": {"HSE06": -9.03, "DD-PBE0": -9.1, "r²SCAN": -10.5, "PBEsol": -10.1, "PBEsol on the mesh": -11.6}, "axial_b_MHz": {"HSE06": -1.37, "DD-PBE0": -1.4, "r²SCAN": -1.41, "PBEsol": -1.35, "PBEsol on the mesh": -1.55}, "principal_values_in_HSE06_MHz": [-11.8, -7.78, -7.53], "axis_of_b_in_HSE06": "0.51 0.60 0.62"}, {"nucleus": "²⁹Si", "count": 2, "place_Å": "2.74 0.05 -2.63", "from_the_nearest_atom_with_the_most_spin_Å": 4.55, "neighbours": "4 Si at 2.34 to 2.37 Å", "spin_on_each_atom": {"HSE06": 0.028, "DD-PBE0": 0.028, "r²SCAN": 0.028, "PBEsol": 0.029, "PBEsol on the mesh": 0.027}, "spin_in_its_sphere_in_HSE06": {"s": 0.002, "p": 0.008, "d": 0.002}, "isotropic_a_MHz": {"HSE06": -6.67, "DD-PBE0": -6.17, "r²SCAN": -7.89, "PBEsol": -5.68, "PBEsol on the mesh": -5.74}, "axial_b_MHz": {"HSE06": -1.54, "DD-PBE0": -1.54, "r²SCAN": -1.56, "PBEsol": -1.47, "PBEsol on the mesh": -1.16}, "principal_values_in_HSE06_MHz": [-9.76, -5.27, -4.99], "axis_of_b_in_HSE06": "-0.56 0.56 0.61"}], "agreement_between_methods": {"about": "Each is against HSE06. The overlap is 1 − Σ|s − s′|/Σ(|s| + |s′|) over all atoms, and is 1 where their spins are the same. The counts and the mean are over the shells above that have a principal value of 5 MHz or more in HSE06, and the mean is of the changes' sizes, in the principal value whose axis lies nearest to that of HSE06's largest.", "DD-PBE0": {"overlap_of_the_atoms'_spins": 0.96, "shells_with_the_same_sign_of_a": "8 of 8", "same_strongest_shell": true, "mean_change_in_the_largest_principal_value_percent": 8}, "r²SCAN": {"overlap_of_the_atoms'_spins": 0.96, "shells_with_the_same_sign_of_a": "8 of 8", "same_strongest_shell": true, "mean_change_in_the_largest_principal_value_percent": 8}, "PBEsol": {"overlap_of_the_atoms'_spins": 0.9, "shells_with_the_same_sign_of_a": "8 of 8", "same_strongest_shell": true, "mean_change_in_the_largest_principal_value_percent": 18}}, "host_crystal": {"space_group": "Fd-3m", "primitive_cell_Å": ["0.0000 2.7221 -2.7221", "-2.7221 -2.7221 0.0000", "0.0000 2.7221 2.7221"], "supercell_matrix": [[-3, -6, -3], [-3, 0, 3], [-3, 0, -3]], "nearest_image_Å": 16.3}, "run_times": ["a rough start in PBEsol or PBEsol+U, an HSE06 relaxation, and the couplings in HSE06 and then in the three other methods, and in PBEsol on a mesh, in VASP (216 atoms): 7,070 s on 32 vCPUs (Intel Xeon).", "a rough start in PBEsol or PBEsol+U and an HSE06 relaxation of the other state, in VASP (216 atoms): 5,489 s on 32 vCPUs (AMD EPYC)."]}